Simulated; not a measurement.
{"formula": "Cm2PoS2", "space_group": "P-3m1", "property": "magnetic ordering temperature, exchange couplings and magnons", "method": {"name": "r²SCAN+rVV10 fit to collinear orders' energies, with a classical Monte Carlo", "program": "The DFT code and UppASD 6.0.2", "known_error": "Our tests had too few crystals with such spins to give its error."}, "notes": ["The couplings are from the energies of collinear orders, with the relaxed crystal held. 20 runs were made, in cells of up to 20 atoms. The k-meshes have 18 to 75 points.", "The Curie–Weiss temperature is much rougher than an ordering temperature, and can have the wrong sign where couplings compete.", "With the same couplings, quantum spins S would have mean-field and Curie–Weiss temperatures (S + 1)/S times as large as these classical ones.", "The remaining notes are on the crystal's structure and ground state.", "Rough estimates, from structures that learned potentials relaxed, put some other structures of this formula higher, and DFT didn't calculate them.", "Nearly all the compounds of Cm and Po from which the hull is built are copies of like elements' compounds, so a missing competing phase is likelier than usual.", "Without spin–orbit coupling, the gap in r²SCAN+rVV10 of a compound of Pb, Bi or Po can be far wider than the real one, as it is in PbTe and Bi₂Te₃.", "With spin–orbit coupling a gap in r²SCAN+rVV10 is usually too narrow, so it needn't be nearer the real one than the gap without.", "r²SCAN+rVV10 can choose the wrong magnetic order, or give one to a crystal that really has none."], "values": {"neel_temperature_K": null}, "structure": {"cell": {"a": 4.587, "c": 7.781}, "sites": [["Cm", "2d", "1/3", "2/3", 0.2727], ["Po", "1a", 0, 0, 0], ["S", "2d", "1/3", "2/3", 0.634]], "relaxed_in": "r²SCAN+rVV10", "starting_structure": "a guess, made by putting other elements into another crystal's structure, with its cell estimated from like compounds, by learned potentials and a fit to DFT's volumes"}, "ground_state": {"method": "r²SCAN+rVV10", "program": "dft", "energy_above_hull_meV_per_atom": 0, "magnetic_order": "antiferromagnetic"}, "notes_on_the_results": {"notes": ["Because of the f moments of Cm, none of the figures below is given as a value.", "They are fitted to E = −Σ J e·e over pairs of unit vectors, so a positive J favours parallel spins. There are 7 couplings, out to 7.8 Å, which take in those of longer bonds. Of the couplings, 1 is too small to tell from none, and taken as none. The fit misses the energies by 0.09 meV per spin, where those energies span 10 meV per spin. The spins are Cm 7.0 μB, by the orders' net moments. Spin–orbit coupling is left out, and the functional describes the f moments of Cm badly, so what follows may be far from the truth.", "The chief couplings in meV, each with the first atom's number of such neighbours and how their spins lie: Cm–Cm −0.75 (3 at 4.42 Å, opposed), −1.03 (6 at 4.59 Å, parallel), −1.68 (3 at 5.00 Å, opposed), −0.15 (3 at 6.37 Å, opposed), −0.86 (3 at 6.79 Å, opposed), −0.08 (2 at 7.78 Å, parallel).", "All of one atom's couplings add up to: Cm +3.98 meV. In such a sum each counts as positive where it favours this order. In the model, parallel spins lie 10 meV per spin above this order, with the structure held.", "In the model this order is stable against every small turn, so no spiral, canting or other order lies lower.", "In a classical Monte Carlo (UppASD) it orders at 5.7 K, against 15 K in mean field. Couplings that oppose this order cancel 61% of those that favour it. The Monte Carlo's figure is sensitive to errors in that share. The Curie–Weiss temperature is −65 K for these classical spins.", "Magnons, by UppASD's linear spin-wave theory without anisotropy: their band is 2.5 meV wide, and long waves travel at 1.5 km/s in the fastest direction and 0.25 in the slowest."]}, "run_times": {"this_property": ["r²SCAN+rVV10 single point, 11 runs (spin-polarised): from 24 s (5 atoms, 75 k-points) to 94 s (10 atoms, 36 k-points) on 4 vCPUs (Intel Xeon), summing to 10 min.", "r²SCAN+rVV10 single point, 9 runs (20 atoms, spin-polarised): from 38 s (20 k-points) to 85 s (18 k-points) on 16 vCPUs (Intel Xeon), summing to 8.6 min.", "UppASD, classical Heisenberg Monte Carlo temperature scan with the model's ground state and spin waves (2 spins and 20 couplings per cell, supercells of some thousands of spins): 16 s on 16 vCPUs (AMD EPYC).", "Together these used 3.0 vCPU-hours."]}}